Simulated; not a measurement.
{"formula": "CaBi2Se4", "space_group": "R-3m", "property": "Seebeck coefficient against doping and temperature", "of": {"carriers": "holes"}, "method": {"name": "Boltzmann equation at a constant relaxation time, on HSE06's bands with spin–orbit coupling, as our own script fitted them to its levels and r²SCAN's", "program": "The DFT code and BoltzTraP2 26.3.1", "known_error": "In our tests on 16 doped crystals with gaps under 1 eV in r²SCAN, it missed 66 measured coefficients by 20 μV/K in the median, and nine in ten by under 70. Our checks add no k-points between the lines that a note describes, so a value can occasionally be off by several times what they show, above all where many bands cross near an edge, as in a supercell."}, "notes": ["Each mass is that of one parabolic band with as many holes and the same conductivity or Seebeck coefficient. Those are of the holes alone, and count the undoped crystal's own among them.", "The values without an axis are for grains of all orientations side by side.", "While one sign of carrier conducts, the coefficient depends on how the relaxation time changes with energy, and not on its length. The second set of values has scattering in proportion to the density of states, which in doped crystals missed measurements by more, nearly always falling short, and sometimes had the wrong sign.", "Doping only moves the Fermi level in the static crystal's bands, which is crude at 10²¹ per cm³. Phonon drag and polarons are left out, and whether the crystal can be so doped or so heated isn't calculated.", "The remaining notes are on the crystal's structure and ground state.", "The ground state's two gaps alone don't show whether spin–orbit coupling has inverted the bands.", "Without spin–orbit coupling, the gap in r²SCAN+rVV10 of a compound of Pb, Bi or Po can be far wider than the real one, as it is in PbTe and Bi₂Te₃.", "With spin–orbit coupling a gap in r²SCAN+rVV10 is usually too narrow, unless the bands are inverted, so it needn't be nearer the real one than the gap without."], "caution": "Some of these results are doubtful; see the notes after them.", "values": {"net_doping_per_cm3": [1e+18, 1e+19, 1e+20, 1e+21], "seebeck_coefficient_microvolt_per_K": {"300 K": [375, 194, 81, 18], "600 K": [486, 305, 141, 49], "900 K": [60, 352, 192, 90]}, "seebeck_coefficient_with_scattering_by_density_of_states_microvolt_per_K": {"300 K": [298, 117, 17, -11], "600 K": [380, 213, 64, -11], "900 K": [-177, 233, 106, 0]}, "seebeck_coefficient_by_axis_microvolt_per_K": {"a": {"300 K": [379, 200, 88, 17], "600 K": [493, 312, 145, 46], "900 K": [54, 355, 193, 85]}, "c": {"300 K": [352, 165, 10, 30], "600 K": [439, 252, 94, 77], "900 K": [122, 325, 179, 136]}}, "conductivity_over_relaxation_time_1e18_per_ohm_m_s": {"300 K": [0.064, 0.59, 3.9, 15], "600 K": [0.045, 0.43, 3.4, 15], "900 K": [0.091, 0.34, 2.9, 16]}, "conductivity_over_relaxation_time_by_axis_1e18_per_ohm_m_s": {"a": {"300 K": [0.081, 0.75, 5.3, 20], "600 K": [0.059, 0.57, 4.7, 21], "900 K": [0.13, 0.46, 3.9, 21]}, "c": {"300 K": [0.032, 0.28, 1.0, 4.9], "600 K": [0.016, 0.15, 0.8, 4.7], "900 K": [0.024, 0.096, 0.69, 4.8]}}, "undoped_seebeck_coefficient_microvolt_per_K": {"300 K": -381, "600 K": -232, "900 K": -166}, "undoped_seebeck_coefficient_with_scattering_by_density_of_states_microvolt_per_K": {"300 K": -703, "600 K": -406, "900 K": -283}, "undoped_seebeck_coefficient_by_axis_microvolt_per_K": {"a": {"300 K": -414, "600 K": -242, "900 K": -173}, "c": {"300 K": -153, "600 K": -151, "900 K": -86}}, "undoped_conductivity_over_relaxation_time_1e18_per_ohm_m_s": {"300 K": 1.1e-05, "600 K": 0.0087, "900 K": 0.099}, "undoped_conductivity_over_relaxation_time_by_axis_1e18_per_ohm_m_s": {"a": {"300 K": 1.5e-05, "600 K": 0.012, "900 K": 0.14}, "c": {"300 K": 4.3e-06, "600 K": 0.0026, "900 K": 0.024}}, "undoped_carriers_of_each_sign_per_cm3": {"300 K": 57000000000000.0, "600 K": 5.8e+16, "900 K": 8.8e+17}, "fermi_level_below_the_valence_band_top_eV": {"300 K": [-0.05, 0.02, 0.13, 0.41], "600 K": [-0.17, -0.04, 0.11, 0.4], "900 K": [-0.29, -0.14, 0.06, 0.38]}, "conductivity_mass_in_electron_masses": {"300 K": [0.44, 0.48, 0.73, 1.9], "600 K": [0.64, 0.66, 0.83, 1.8], "900 K": [0.84, 0.86, 0.99, 1.8]}, "seebeck_mass_in_electron_masses": {"300 K": [0.4, 0.42, 0.61, 0.61], "600 K": [0.52, 0.53, 0.6, 0.82], "900 K": [0.6, 0.6, 0.64, 1.1]}, "highest_power_factor_over_relaxation_time_1e10_W_per_m_K2_s": {"300 K": 2.6, "600 K": 6.8, "900 K": 13}, "doping_at_that_power_factor_per_cm3": {"300 K": 6e+19, "600 K": 9e+19, "900 K": 1e+21}, "seebeck_coefficient_at_that_power_factor_microvolt_per_K": {"300 K": 99, "600 K": 148, "900 K": 90}, "with_a_coefficient_of_at_least_100_microvolt_per_K": {"highest_power_factor_over_relaxation_time_1e10_W_per_m_K2_s": {"300 K": 2.6, "900 K": 11}, "doping_at_that_power_factor_per_cm3": {"300 K": 6e+19, "900 K": 2e+20}, "seebeck_coefficient_at_that_power_factor_microvolt_per_K": {"300 K": 100, "900 K": 156}}, "gap_of_these_bands_eV": 0.58}, "structure": {"cell": {"a": 4.159, "c": 39.674}, "sites": [["Ca", "3a", 0, 0, 0], ["Bi", "6c", 0, 0, 0.4257], ["Se", "6c", 0, 0, 0.131], ["Se", "6c", 0, 0, 0.2906]], "relaxed_in": "r²SCAN+rVV10", "starting_structure": "a calculated one from the Alexandria database"}, "ground_state": {"method": "r²SCAN+rVV10", "program": "dft", "energy_above_hull_meV_per_atom": 19, "magnetic_order": "none"}, "notes_on_the_results": {"notes": ["The bands are r²SCAN's, corrected by a fit to HSE06's own levels at 47 k-points. Near the edges the fit misses a point that is left out of it by about 1 meV, on average.", "The bands have a gap of 0.58 eV, against a gap of 0.40 eV in r²SCAN with spin–orbit coupling. HSE06 was made self-consistent on a thin k-mesh, which can widen a narrow gap by about 0.05 eV.", "The sums count the calculated bands' states within 1.2 eV of the band edges, with BoltzTraP2's limit on the Fermi function's argument (fd._FD_XMAX) set to 60. For the second set, our script finds the mean squared velocity at each energy in bins of 0.005 meV, on up to eight randomly shifted k-meshes.", "BoltzTraP2 interpolated the bands from 451 k-points that symmetry leaves distinct, and misses further points near the edges by about 1 meV. The crystal's lattice planes lie up to 13.2 Å apart, so each k-point near a band edge was put on a line of 16 across the zone, at right angles to those planes. As a check, the sums were repeated with lines of half as many, and with a Fourier series that is smoother from one line to the next, each time with other random shifts. That changes the given tables of Seebeck coefficients and conductivities by 4% or less, with a coefficient's size taken as at least 86 μV/K and at most 500.", "The undoped crystal's own electrons and holes change the coefficient by 10 μV/K or more up to 10¹⁸ per cm³ at 600 K and up to 10¹⁹ at 900 K, and the second set's often at heavier doping and lower temperature too. Those values hang on the gap, and on giving electrons and holes the same relaxation time.", "The undoped values hang on the gap, and the coefficient above all on the assumption that electrons and holes have the same relaxation time. At 300 and 600 K they hold only for a perfect crystal, since a real one's defects can outnumber so few carriers.", "The highest power factor is sought among the dopings of 10¹⁷ to 10²¹ per cm³ that give the coefficient the carriers' own sign, and leave the Fermi level within 0.5 eV of the gap. At 900 K it is still rising at one of those limits. At 300 and 900 K its coefficient is under 100 μV/K in size, so the carriers' own conduction of heat would leave a poor thermoelectric."]}, "run_times": {"this_property": ["r²SCAN single point, 2 runs (7 atoms): 5 s (64 k-points) and 15 s (196 k-points) on 4 vCPUs (AMD EPYC).", "r²SCAN single point with band energies, 2 runs (7 atoms, 64 k-points): 10 s (bands at 3 k-points) and 11 s (bands at 48 k-points) on 4 vCPUs (AMD EPYC).", "r²SCAN+SOC single point with band energies, 4 runs (7 atoms, 64 k-points): from 9 s (bands at 27 k-points) to 14 s (bands at 32 k-points) on 16 vCPUs (Intel Xeon), summing to 45 s.", "r²SCAN+SOC single point with band energies (7 atoms, 64 k-points, bands at 4 k-points): 20 s on 4 vCPUs (Intel Xeon).", "Gaussian-process model of a hybrid's correction to the bands, 3 runs: 1 to 2 s each on 4 vCPUs, summing to 4 s.", "HSE06+SOC single point with band energies, 2 runs (7 atoms, 16 k-points, light settings): 3.2 min (bands at 19 k-points) and 4.2 min (bands at 24 k-points) on 16 vCPUs (Intel Xeon).", "r²SCAN+SOC single point with band energies, 3 runs (7 atoms, 64 k-points): from 53 s to 77 s (both of those: bands at 125 k-points) on 16 vCPUs (Intel Xeon), summing to 3.1 min.", "BoltzTraP2, band interpolation and Boltzmann transport, 3 runs (7 atoms, 5 bands): from 18 s to 22 s (both of those: 451 irreducible k-points) on 4 vCPUs (AMD EPYC), summing to 59 s.", "Together these used 3.1 vCPU-hours."]}}